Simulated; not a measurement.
{"formula": "Zn3P2S8", "space_group": "P-4n2", "property": "relaxed structure and ground state", "method": {"name": "HSEsol", "program": "dft", "in_general": "The crystal is relaxed with density functional theory in a plane-wave PAW code, using HSEsol, a hybrid of PBEsol with a quarter of exact exchange at short range, with spin. DFT starts from a learned potential's guess (PET-MAD or PET-OMat) where that lies near the starting structure, and from the starting structure too where the guess goes far. A few collinear magnetic orders are tried wherever a moment survives, and the relaxation keeps the starting symmetry unless such an order lowers it. All this is at 0 K, for perfectly ordered crystals, without zero-point energy, spin–orbit coupling, a Hubbard U or long-range dispersion forces. Here r²SCAN relaxes each crystal first and searches its magnetic orders. HSEsol then relaxes it again on a coarser k-mesh, and its energy is corrected to the usual mesh by the change that r²SCAN shows between the two. In HSE06, where we tested it, that leaves an error of about 2 meV per atom in an insulator, and up to 20 in a metal. Where both functionals give a crystal no moments and a gap of over 0.15 eV, and r²SCAN shows that the coarser mesh displaces its structure, that is corrected in the same way.", "caveats": ["HSEsol keeps HSE06's screening length, which HSE06's authors chose partly by its agreement with 13 solids' measured band gaps, and this crystal may have been among them."]}, "structure": {"cell": {"a": 7.772, "c": 9.014}, "sites": [["Zn", "2a", 0, 0, 0], ["Zn", "4h", 0, 0.5, 0.0161], ["P", "4f", 0.2434, 0.2566, 0.25], ["S", "8i", 0.0217, 0.7479, 0.8611], ["S", "8i", 0.0318, 0.2351, 0.3753]], "relaxed_in": "HSEsol", "starting_structure": "a measured one from the Crystallography Open Database", "before_relaxation": {"space_group": "P-4n2", "cell": {"a": 7.823, "c": 9.053}, "sites": [["Zn", "2a", 0, 0, 0], ["Zn", "4h", 0, 0.5, 0.0191], ["P", "4f", 0.2446, 0.2554, 0.25], ["S", "8i", 0.0216, 0.747, 0.8615], ["S", "8i", 0.0325, 0.234, 0.374]]}}, "values": {"volume_Å3_per_atom": 20.94, "density_g_per_cm3": 3.14, "formation_energy_eV_per_atom": -0.577, "band_gap_eV": 3.39, "least_direct_gap_eV": 3.39, "magnetic_order": "none"}, "measured": ["Measured at an unlisted temperature: a = 7.823 Å and c = 9.053 Å (Jörgens et al., Zeitschrift für anorganische und allgemeine Chemie 628, 1765, 2002; COD 1531661). The relaxed volume is 1.7% smaller. In the measured cell, the relaxed fractional coordinates put every atom within 0.03 Å of its measured place."], "notes_on_the_results": {"notes": ["Relaxed Zn₃P₂S₈: space group P-4n2, 26 atoms in the primitive cell, 20.94 Å³ per atom, 3.14 g/cm³", "Neighbours: Zn1 has 4 S at 2.33 Å [ZnS₄ tetrahedron, angles 107 to 115°]. Zn2 has 4 S (2 at 2.29 and 2 at 2.39 Å) [ZnS₄ tetrahedron, angles 103 to 129°]. P has 4 S (2 at 2.00 and 2 at 2.08 Å). S1 has 1 P at 2.08 Å and 2 Zn at 2.33 and 2.39 Å. S2 has 1 P at 2.00 Å and 1 Zn at 2.29 Å (P–S–Zn 105°). The shortest Zn–Zn distance is 3.89 Å.", "Formation energy: −0.577 eV per atom, from hcp Zn (space group P6_3/mmc), black P (space group Cmce; measured enthalpies usually start from red P or else from white P, which lies higher) and orthorhombic S₈ (space group Fddd).", "Magnetism: no moments.", "r²SCAN had relaxed the crystal to 21.47 Å³ per atom.", "Band gap (HSEsol): 3.39 eV, direct, at Γ. On this structure r²SCAN's gap is 2.75 eV, and direct."]}, "run_times": {"this_calculation": ["The learned potential PET-MAD, first guess at the structure, which DFT may not use (26 atoms): 10 s on 4 vCPUs (AMD EPYC).", "r²SCAN single point, 4 runs (26 atoms): from 7 s (8 k-points) to 33 s (3×3×3 k-mesh, spin-polarised) on 4 vCPUs (AMD EPYC), summing to 87 s.", "r²SCAN relaxation (26 atoms, 3×3×3 k-mesh, 5 steps): 11 s on 16 vCPUs (AMD EPYC).", "HSEsol relaxation (26 atoms, 8 k-points, 5 steps): 4.2 min on 16 vCPUs (AMD EPYC).", "r²SCAN single point with band energies (26 atoms, 3×3×3 k-mesh, bands at 29 k-points): 10 s on 16 vCPUs (AMD EPYC).", "r²SCAN single point with band energies (26 atoms, 3×3×3 k-mesh, bands at 3 k-points): 12 s on 4 vCPUs (AMD EPYC).", "HSEsol single point with band energies (26 atoms, 3×3×3 k-mesh, bands at 1 k-point): 1.9 min on 16 vCPUs (Intel Xeon).", "Together these used 1.8 vCPU-hours."]}}